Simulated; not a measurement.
{"formula": "HoCoSn", "space_group": "Pnma", "property": "magnetic ground state among collinear orders", "method": {"name": "r²SCAN", "program": "our DFT code", "known_error": "On metals of V to Ni other than oxides and halides in our tests, it told rightly whether a magnet has a net moment or is an antiferromagnet in 82 of 96, made strong magnets' net moments 14% too large on average, and gave moments to 13 of 22 that have no magnetic order. Its competing phases and elements may have used one too. Put on one zero, their energies agreed within 0.13 meV per atom in nine of ten, but about one magnetic run in fifty ended in another state."}, "notes": ["The moments are spins alone, and a site's is that within a sphere whose radius is about 0.4 of its atom's shortest bond.", "The values with spin–orbit coupling rest on a further run, with no atom moved and the spins started along c. All the others leave it out. That run, and the one without it on the same k-points, are VASP's in r²SCAN, since our DFT code can't add it with our PAW files that hold 4f electrons in the core. VASP's hold them there too.", "Ho is calculated as trivalent, with its 4f electrons held in the core, so their moment and levels are left out. Its PAW file is pslibrary's, regenerated with an added f projector that was set by agreement with VASP.", "r²SCAN puts the magnetic metals Cr, Fe and Co too low in energy beside many of their compounds, so one that has been made can seem unstable, most of all where that element is among its competing phases.", "The ground state's values with spin–orbit coupling are our DFT code's without it, plus the changes that VASP finds in r²SCAN, since our DFT code can't add it with our PAW files that hold 4f electrons in the core.", "r²SCAN can give a metal moments that are too large, or that the real one lacks, and can choose the wrong order."], "caution": "Some of these results are doubtful; see the notes after them.", "structure": {"cell": {"a": 7.291, "b": 4.57, "c": 7.428}, "sites": [["Ho", "4c", 0.0234, 0.25, 0.2128], ["Co", "4c", 0.3424, 0.25, 0.9338], ["Sn", "4c", 0.2096, 0.25, 0.6024]], "relaxed_in": "r²SCAN", "starting_structure": "a calculated one from the Materials Project"}, "values": {"magnetic_order_without_4f_moments": "antiferromagnetic", "kind_of_order_is_decided_in_this_method": true, "net_moment_without_4f_moments_μB_per_formula_unit": 0.0, "site_moments_without_4f_moments_μB": {"Co": [1.59, -1.59]}, "with_spin_orbit": {"sizes_of_spin_moments_without_4f_moments_μB": {"Co": 1.6}}, "without_it_on_the_same_k_points": {"sizes_of_spin_moments_without_4f_moments_μB": {"Co": 1.6}}, "list_of_orders": [{"order": "the ground state's order (spins opposed in none of the Co–Co pairs at 3.38 Å, none at 4.55 Å, all at 4.57 Å and all at 5.99 Å)", "energy_meV_per_magnetic_atom": -58}, {"order": "spins opposed in half of the Co–Co pairs at 3.38 Å, all at 4.55 Å, all at 4.57 Å and all at 5.99 Å", "energy_meV_per_magnetic_atom": -47}, {"order": "spins opposed in half of the Co–Co pairs at 3.38 Å, all at 4.55 Å, all at 4.57 Å and none at 5.99 Å", "energy_meV_per_magnetic_atom": -42}, {"order": "spins opposed in half of the Co–Co pairs at 3.38 Å, all at 4.55 Å, half at 4.57 Å and half at 5.99 Å", "energy_meV_per_magnetic_atom": -42}, {"order": "parallel spins", "energy_meV_per_magnetic_atom": 0}, {"order": "spins opposed in all of the Co–Co pairs at 3.38 Å, none at 4.55 Å, none at 4.57 Å and none at 5.99 Å", "energy_meV_per_magnetic_atom": 16.7}]}, "measured": ["The measured magnetic order of its Ho atoms is antiferromagnetic, by neutron diffraction, on a polycrystal, at low temperature (Bazela et al., Journal of Magnetism and Magnetic Materials, 1994). The calculation holds the 4f electrons of Ho in the core, and so leaves out their moments.", "A real order can be non-collinear, or repeat over a longer distance than any of the few arrangements that are calculated."], "ground_state": {"method": "r²SCAN", "program": "our DFT code", "energy_above_hull_meV_per_atom": 39}, "notes_on_the_results": {"notes": ["By their coarse meshes of k-points, the list's energies can be several meV off.", "Learned potentials relaxed some other structures of this formula and put them higher, and DFT didn't calculate them, so one may still be lower.", "Spins are parallel out to 3.39 Å, and opposed in 3/4 of the Co–Co pairs at 4.56 Å and in none at 5.58 Å. The spins form (100) layers 1.4 to 2.3 Å apart, two up and two down.", "This is the lowest state found from 14 collinear starts. The list's distances and energies, per Co, are from rougher runs with fewer k-points, on the structure relaxed from parallel spins. With the two compared states relaxed and with the full k-points, this state lies 62 meV per Co below parallel spins. The list leaves out further states, from −41 up.", "By our own fit to the orders' energies, the couplings compete. So a non-collinear order, which this search leaves out, may be lower."]}}